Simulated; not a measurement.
{"formula": "BaMgF4", "space_group": "Cmc2_1", "property": "effective masses", "method": {"name": "r²SCAN without spin–orbit coupling or phonons, as the bare bands' conductivity masses, averaged over each edge's carriers at 300 K", "program": "The DFT code and BoltzTraP2 26.3.1"}, "notes": ["A carrier's mass is the harmonic mean over directions.", "The distance to the next band is the least at one k-point, among the states within 0.1 eV of the edge.", "Coordinates of k are in the reciprocal axes of the conventional cell.", "The remaining notes are on the crystal's structure and ground state.", "The gap of a halide in r²SCAN is typically 25 to 35% too narrow, by our tests."], "caution": "Some of these results are doubtful; see the notes after them.", "structure": {"cell": {"a": 4.126, "b": 14.478, "c": 5.817}, "sites": [["Ba", "4a", 0, 0.1479, 0], ["Mg", "4a", 0, 0.4141, 0.0365], ["F", "4a", 0, 0.079, 0.5452], ["F", "4a", 0, 0.3039, 0.2337], ["F", "4a", 0, 0.333, 0.7719], ["F", "4a", 0, 0.4754, 0.3462]], "relaxed_in": "r²SCAN", "starting_structure": "a measured one from the Crystallography Open Database"}, "values": {"electron_mass_mₑ": 0.55, "electron_masses_by_direction_mₑ": {"along b": 0.5, "along c": 0.55, "along a": 0.6}, "electron_density_of_states_mass_mₑ": 0.54, "effective_density_of_conduction_states_at_300_K_per_cm3": 1e+19, "conduction_bottom_at": "Γ", "distance_to_the_next_conduction_band_eV": 1.09, "hole_mass_mₑ": 9.9, "hole_masses_by_direction_mₑ": {"along a": 5.0, "along c": 14, "along b": 36}, "hole_density_of_states_mass_mₑ": 24, "effective_density_of_valence_states_at_300_K_per_cm3": 2.9e+21, "valence_top_at": "near k = (0.46, 0.02, 0)", "distance_to_the_next_valence_band_eV": 0.0}, "ground_state": {"method": "r²SCAN", "program": "dft", "energy_above_hull_meV_per_atom": 4, "magnetic_order": "none"}, "notes_on_the_results": {"notes": ["HSE06 puts the valence top near k = (0.5, 0, 0.39), so the holes' masses may differ from these."], "on_the_method": {"known_error": "We have no test on bands as narrow as its holes', whose masses depend strongly on the functional, and whose real carriers often hop as small polarons, while in our tests the electrons' masses of 12 semiconductors were 8% off HSE06's."}}, "run_times": {"this_property": ["r²SCAN single point with band energies, 2 runs (12 atoms, 48 k-points): 7 s (bands at 1 k-point) and 10 s (bands at 70 k-points) on 4 vCPUs.", "r²SCAN single point with band energies, 4 runs (12 atoms, 48 k-points): from 13 s (bands at 231 k-points) to 30 s (bands at 320 k-points) on 16 vCPUs, summing to 79 s.", "BoltzTraP2, band interpolation and Boltzmann transport (12 atoms, 9 bands, 539 irreducible k-points): 8 s on 4 vCPUs (Intel Xeon).", "Together these used 23 vCPU-minutes."]}}